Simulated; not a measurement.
{"formula": "Li2(OH)I", "space_group": "Pnma", "property": "doping limits", "method": {"name": "r²SCAN supercells of the charged native defects, at one k-point, corrected for their size, and set against HSE06's band edges", "program": "VASP 6.6.1, with our DFT code for the band edges and the permittivity, and pydefect 0.10.1 for the correction", "known_error": "Where two crystals' limits differed by 0.75 eV or more, the one with the lower value had reached the higher measured carrier density in 26 of 26 p-type pairs, mostly against three oxides, and 36 of 47 n-type ones, and in wide gaps the limits can be too hopeful by 0.7 eV or more."}, "notes": ["The limits are from vacancies of Li, O, H and I; the vacancy of a whole OH ion; interstitial Li, O, H and I; the antisites O on Li, O on H, I on O, I on Li, I on H, Li on O, Li on I, H on O and O on I. Net charges are in brackets, with any spin. With its electrons paired, each is taken at its usual charges, or, if it has none, at growing charges of both signs, up to one that is too great for it, and beyond 4 only as far as its ions' full charges lead. Unpaired electrons are tried where one of those states has a level for them. A listed state needn't be the defect's stable one anywhere in the gap, and at a high charge may include carriers that the host traps beside it. No molecular ion was calculated as an interstitial. The supercell has 80 atoms, and its images lie 12.3 Å apart. There, at one mean-value k-point, away from Γ, VASP relaxed 89 defect structures with PBEsol, and then, with r²SCAN, each defect's best at each charge that it held. A relaxation stops, often at its first step in the second functional, once it is predicted to gain under 4 meV more in the first or 8 meV in the second, and that gain is counted. One that runs out of steps may have up to 50 meV left. The size correction (after Kumagai and Oba) uses a static permittivity of 4.3 to 5.0 by axis.", "A limit is the Fermi level at which the first of these native defects costs nothing, and says nothing of whether a dopant dissolves or is shallow. The growth may be as rich in I as the element is at 0 K, and isn't limited by the hot gas.", "The remaining notes are on the crystal's structure and ground state.", "The gap in r²SCAN is typically 20 to 30% too narrow, by our tests.", "With spin–orbit coupling a gap in r²SCAN is usually too narrow, so it needn't be nearer the real one than the gap without."], "caution": "Some of these results are doubtful; see the notes after them.", "structure": {"cell": {"a": 10.335, "b": 5.556, "c": 6.664}, "sites": [["Li", "8d", 0.1095, 0.0004, 0.061], ["O", "4c", 0.4804, 0.25, 0.4177], ["H", "4c", 0.4499, 0.25, 0.2804], ["I", "4c", 0.3258, 0.25, 0.9154]], "relaxed_in": "r²SCAN", "starting_structure": "a calculated one from the Materials Project"}, "values": {"host_band_gap_eV": 5.45, "p_type_limit_above_valence_band_eV": 0.67, "n_type_limit_below_conduction_band_eV": 1.69, "growth_for_these_limits": "the best for each doping", "are_only_lower_bounds": true}, "ground_state": {"method": "r²SCAN", "program": "our DFT code", "energy_above_hull_meV_per_atom": 0, "magnetic_order": "none"}, "notes_on_the_results": {"notes": ["Aligned by the mean electrostatic potential, HSE06's valence-band top lies 0.39 eV below r²SCAN's, and its conduction-band bottom 0.08 eV above r²SCAN's, whose gap is 4.97 eV with the supercell's settings. These values leave out spin–orbit coupling, which narrows the ground state's gap by 0.24 eV. The chemical potentials are bounded by the crystal's competing phases, calculated in our DFT code with r²SCAN at 0 K, and by H₂ and O₂ at 1000 K and 1 bar, with free energies from CODATA and the NIST-JANAF tables. Any lower form of its own formula is ignored.", "p-type limit: 0.67 eV, counted from the valence-band top into the gap. With the Fermi level there, interstitial Li (+) costs nothing. This is in the growth that favours p-type doping most, with chemical potentials, counted from the elements at 0 K, of −2.82 eV for Li, −1.10 eV for O, −1.08 eV for H and 0.00 eV for I, in equilibrium with elemental I, O₂ gas at 1000 K and 1 bar and solid Li₄(OH)₃I (structure by analogy). The limit depends on how stable solid Li₄(OH)₃I really is, for which only a predicted structure was used.", "In that growth, with the Fermi level at the valence-band top, the formation energies, in the order in which the donors would pin it, are −0.67 eV for interstitial Li (+), −0.39 eV for interstitial I (+), −0.25 eV for Li on I (2+), −0.07 eV for the I vacancy (+), 0.14 eV for the OH vacancy (+), 0.50 eV for I on H (2+), 0.94 eV for the O vacancy (2+), 1.43 eV for Li on O (3+), 0.51 eV for I on H (+, spin 1/2), 0.57 eV for interstitial H (+), 1.09 eV for I on O (+), 2.28 eV for O on Li (2+, spin 1/2), 3.48 eV for O on H (3+), 2.74 eV for Li on O (2+, spin 1/2), 2.75 eV for O on H (2+, spin 1/2), 2.20 eV for O on Li (+, spin 1), 2.21 eV for H on O (+), 2.43 eV for O on H (+), 2.61 eV for Li on O (+) and 3.38 eV for the O vacancy (+, spin 1/2). Where a defect costs more at a greater charge, by these energies it never takes that charge with the Fermi level in the gap. For O on Li (3+), I on Li (2+) and I on Li (4+) there is only a rough estimate from PBEsol, by which each would pin the Fermi level later. Interstitial Li (+) has 4 I at 2.83 to 2.93 Å, 3 H at 2.93 to 3.21 Å and 2 Li at 3.34 Å.", "n-type limit: 1.69 eV, counted from the conduction-band bottom into the gap. With the Fermi level there, the Li vacancy (−) costs nothing. This is in the growth that favours n-type doping most, with chemical potentials, counted from the elements at 0 K, of −1.61 eV for Li, −2.72 eV for O, −0.71 eV for H and −1.17 eV for I, in equilibrium with H₂ gas at 1000 K and 1 bar, solid LiI from the Materials Project and solid Li₂O from the Materials Project.", "In that growth, with the Fermi level at the conduction-band bottom, the formation energies, in the order in which the acceptors would pin it, are −1.69 eV for the Li vacancy (−), −2.12 eV for I on Li (2−), −1.04 eV for interstitial I (−), −0.91 eV for the H vacancy (−), −1.33 eV for I on H (2−), −1.27 eV for interstitial O (2−), −0.50 eV for O on I (−), 0.18 eV for interstitial H (−), 0.32 eV for interstitial O (−, spin 1/2), 0.48 eV for I on Li (−, spin 1/2), 0.84 eV for I on H (−, spin 1/2), 1.54 eV for O on H (−), 6.67 eV for Li on O (3−), 2.23 eV for the I vacancy (−), 2.31 eV for O on Li (−), 7.14 eV for Li on I (3−, spin 1/2), 5.09 eV for Li on O (2−, spin 1/2), 5.51 eV for Li on I (2−, spin 1), 4.38 eV for Li on O (−) and 4.67 eV for Li on I (−, spin 1/2). Where a defect costs more at a greater charge, by these energies it never takes that charge with the Fermi level in the gap. For O on Li (3−) there is only a rough estimate from PBEsol, by which it would pin the Fermi level later. Around the Li vacancy (−), its 2 nearest O (at first 1.93 Å away) move about 0.3 Å outwards.", "HSE06 often falls short in a gap this wide. DD-RSH-CAM, a hybrid whose exact exchange follows the crystal's screening in r²SCAN, puts the band edges 7.3 eV apart, by our DFT code and without spin–orbit coupling. In oxides that is often 0.5 eV or more too wide. With its edges in place of HSE06's, the same defects would give a p-type limit of 1.85 eV and an n-type limit of 2.39 eV. In our tests on four oxides and nitrides, published n-type limits lay within about 0.2 eV of DD-RSH-CAM's, and three p-type ones between the two hybrids'.", "The OH vacancy (2+), I on O (2+), I on H (4+), I on H (3+), Li on I (4+) and Li on I (3+) are left out, since each doesn't hold that charge here, and takes electrons from the valence band or from distant atoms. O on H (3−), O on H (2−), I on Li (4−), I on Li (3−), I on H (4−), I on H (3−) and Li on I (4−) are left out, since each doesn't hold that charge here, and gives electrons to the conduction band or to distant atoms. Whether a defect holds a charge was tested only in PBEsol or r²SCAN, so a state that is left out might be held with the Fermi level between r²SCAN's band edge and HSE06's. One of the runs for Li on O (3−) gave no usable energy, so a cheaper form may have been missed. A hole or an electron in a wide orbital that is made of a band's own states is taken to move with that band's edge from r²SCAN to HSE06. The formation energies above include that change, which is 0.17 eV for Li on O (3−), 0.08 eV for Li on I (2−, spin 1) and 0.08 eV for Li on I (3−, spin 1/2).", "A self-trapped hole in the perfect crystal, which isn't counted here, costs nothing with the Fermi level 0.71 eV above the valence-band top, so by this method it pins the Fermi level there first.", "The remaining notes are on the crystal's structure and ground state.", "The competing phase LiI in space group P6_3mc has its ions in tetrahedra, and isn't the usual form, which is rock salt."]}, "run_times": {"this_property": ["Our DFT code, r²SCAN single point (20 atoms, 24 k-points): 11 s on 4 vCPUs (AMD EPYC).", "Our DFT code, HSE06 single point with band energies (20 atoms, 18 k-points, bands at 2 k-points): 52 s on 16 vCPUs (AMD EPYC).", "Our DFT code, r²SCAN single point with band energies (20 atoms, 64 k-points, bands at 4 k-points): 17 s on 4 vCPUs (AMD EPYC).", "Our DFT code, r²SCAN DFPT Γ-point phonons, permittivity and Born charges with their ground state (20 atoms, 24 k-points, further k-points of its own for the field's response): 28 s on 16 vCPUs (AMD EPYC).", "pydefect, finite-size charge corrections, 132 runs: 2 to 4 s each on 4 vCPUs, summing to 5.3 min.", "Our DFT code, r²SCAN DFPT permittivity and Born charges with their ground state (20 atoms, 24 k-points, further k-points of its own for the field's response): 18 s on 16 vCPUs (AMD EPYC).", "Our DFT code, RPA@r²SCAN dielectric matrix at one q-point with its ground state (20 atoms, 2 k-points, 1,596 empty bands, 150 eV screening cutoff): 42 s on 16 vCPUs (AMD EPYC).", "Our DFT code, DD-RSH-CAM single point (20 atoms, 18 k-points): 42 s on 16 vCPUs (AMD EPYC).", "Our DFT code, DD-RSH-CAM's screened stand-in single point with band energies (20 atoms, 18 k-points, bands at 2 k-points): 80 s on 16 vCPUs (AMD EPYC).", "Its runs, timed or not, include those on the perfect crystal, and any on an element, but not those behind its hull of competing phases."]}}